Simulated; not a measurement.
{"series": "on several surfaces: a surface X displaces CO from Fe(CO)₅", "what_changes": "the surface", "about": "These values are gathered from the members' own records, and the series may have further members that aren't given here. A pair of members is compared in the methods that have both. The methods disagree on it if two put it in opposite orders, each by more than any stated margin, and it's otherwise too close to tell if one is within that margin. Signs are counted likewise. A percentage is null where the mean size is within the margin. Agreement between methods doesn't show that they're right.", "quantities": [{"quantity": "the barrier from the lowest earlier minimum on the surface to the saddle, in eV", "methods_and_checks": ["Plane-wave PAW DFT on slabs in the DFT code, with no zero-point terms. A learned potential proposed the structures, r²SCAN+rVV10 converged them, and any other method is a single point on those. This sort of step hasn't been checked against measurements. Where 17 of our saddles' energies from the gas were set against experiments, mostly for small molecules on silicon and metals, r²SCAN+rVV10 was off by 0.38 eV on average (70% of their mean size), and too low in 16. On the same structures the error was 0.30 eV (55%) in rev-vdW-DF2, 0.28 eV (51%) in RPBE. RPBE has no dispersion term, so can put a state that dispersion binds, as it does a large adsorbed molecule, far too high. The methods' agreement is therefore also counted without it."], "members": [{"member": "hydroxylated monoclinic HfO₂(-111), with 2.3 terminal OH and 2.3 bridging OH per nm²", "r²SCAN+rVV10": 1.37, "HSE06-D3(BJ)": 1.4, "rev-vdW-DF2": 1.3, "RPBE": 1.51, "ωB97M-V": 1.53}, {"member": "hydroxylated α-Al₂O₃(0001), with 15.3 bridging OH per nm²", "r²SCAN+rVV10": 1.84, "HSE06-D3(BJ)": 1.78, "rev-vdW-DF2": 1.76, "RPBE": 1.92, "ωB97M-V": 1.72}, {"member": "α-cristobalite SiO₂(101) with 4.9 single silanols per nm²", "r²SCAN+rVV10": 1.65, "HSE06-D3(BJ)": 1.64, "rev-vdW-DF2": 1.57, "RPBE": 1.58, "ωB97M-V": 1.65}, {"member": "β-Si₃N₄(0001) with 6.0 NH₂ and 6.0 NH per nm²", "r²SCAN+rVV10": 1.58, "HSE06-D3(BJ)": 1.61, "rev-vdW-DF2": 1.51, "RPBE": 1.72, "ωB97M-V": 1.65}], "agreement": {"margin": 0.03, "all methods but RPBE": {"on_each_member's_sign": {"agree": 4, "disagree": 0}, "on_each_pair's_order": {"agree": 5, "disagree": 0, "too_close_to_tell": 1}}, "all methods": {"on_each_member's_sign": {"agree": 4, "disagree": 0}, "on_each_pair's_order": {"agree": 5, "disagree": 1}}, "HSE06-D3(BJ) against r²SCAN+rVV10": {"on_each_member's_sign": {"agree": 4, "disagree": 0}, "on_each_pair's_order": {"agree": 5, "disagree": 0, "too_close_to_tell": 1}, "mean_difference": -0.0025, "mean_absolute_difference_as_percent_of_the_mean_size": 2.0, "mean_absolute_difference_in_changes_between_members_as_percent_of_their_mean_size": 20.9}, "rev-vdW-DF2 against r²SCAN+rVV10": {"on_each_member's_sign": {"agree": 4, "disagree": 0}, "on_each_pair's_order": {"agree": 6, "disagree": 0}, "mean_difference": -0.075, "mean_absolute_difference_as_percent_of_the_mean_size": 4.7, "mean_absolute_difference_in_changes_between_members_as_percent_of_their_mean_size": 2.7}, "ωB97M-V against r²SCAN+rVV10": {"on_each_member's_sign": {"agree": 4, "disagree": 0}, "on_each_pair's_order": {"agree": 5, "disagree": 0, "too_close_to_tell": 1}, "mean_difference": 0.0275, "mean_absolute_difference_as_percent_of_the_mean_size": 5.4, "mean_absolute_difference_in_changes_between_members_as_percent_of_their_mean_size": 61.5}, "RPBE against r²SCAN+rVV10": {"on_each_member's_sign": {"agree": 4, "disagree": 0}, "on_each_pair's_order": {"agree": 5, "disagree": 1}, "mean_difference": 0.0725, "mean_absolute_difference_as_percent_of_the_mean_size": 6.7, "mean_absolute_difference_in_changes_between_members_as_percent_of_their_mean_size": 46.6}}}, {"quantity": "the largest rise on the whole way from the reactants to the products, any desorption included, in eV", "methods_and_checks": ["Plane-wave PAW DFT on slabs in the DFT code, with no zero-point terms. A learned potential proposed the structures, r²SCAN+rVV10 converged them, and any other method is a single point on those. This sort of step hasn't been checked against measurements. Where 17 of our saddles' energies from the gas were set against experiments, mostly for small molecules on silicon and metals, r²SCAN+rVV10 was off by 0.38 eV on average (70% of their mean size), and too low in 16. On the same structures the error was 0.30 eV (55%) in rev-vdW-DF2, 0.28 eV (51%) in RPBE. RPBE has no dispersion term, so can put a state that dispersion binds, as it does a large adsorbed molecule, far too high. The methods' agreement is therefore also counted without it."], "members": [{"member": "hydroxylated monoclinic HfO₂(-111), with 2.3 terminal OH and 2.3 bridging OH per nm²", "r²SCAN+rVV10": 1.42, "HSE06-D3(BJ)": 1.4, "rev-vdW-DF2": 1.4, "RPBE": 2.03, "ωB97M-V": 1.53}, {"member": "hydroxylated α-Al₂O₃(0001), with 15.3 bridging OH per nm²", "r²SCAN+rVV10": 1.84, "HSE06-D3(BJ)": 1.78, "rev-vdW-DF2": 1.76, "RPBE": 2.27, "ωB97M-V": 1.72}, {"member": "α-cristobalite SiO₂(101) with 4.9 single silanols per nm²", "r²SCAN+rVV10": 1.65, "HSE06-D3(BJ)": 1.64, "rev-vdW-DF2": 1.57, "RPBE": 1.87, "ωB97M-V": 1.65}, {"member": "β-Si₃N₄(0001) with 6.0 NH₂ and 6.0 NH per nm²", "r²SCAN+rVV10": 1.58, "HSE06-D3(BJ)": 1.61, "rev-vdW-DF2": 1.51, "RPBE": 1.96, "ωB97M-V": 1.65}], "agreement": {"margin": 0.03, "all methods but RPBE": {"on_each_member's_sign": {"agree": 4, "disagree": 0}, "on_each_pair's_order": {"agree": 5, "disagree": 0, "too_close_to_tell": 1}}, "all methods": {"on_each_member's_sign": {"agree": 4, "disagree": 0}, "on_each_pair's_order": {"agree": 3, "disagree": 3}}, "HSE06-D3(BJ) against r²SCAN+rVV10": {"on_each_member's_sign": {"agree": 4, "disagree": 0}, "on_each_pair's_order": {"agree": 5, "disagree": 0, "too_close_to_tell": 1}, "mean_difference": -0.015, "mean_absolute_difference_as_percent_of_the_mean_size": 1.8, "mean_absolute_difference_in_changes_between_members_as_percent_of_their_mean_size": 21.1}, "rev-vdW-DF2 against r²SCAN+rVV10": {"on_each_member's_sign": {"agree": 4, "disagree": 0}, "on_each_pair's_order": {"agree": 6, "disagree": 0}, "mean_difference": -0.0625, "mean_absolute_difference_as_percent_of_the_mean_size": 3.9, "mean_absolute_difference_in_changes_between_members_as_percent_of_their_mean_size": 14.3}, "ωB97M-V against r²SCAN+rVV10": {"on_each_member's_sign": {"agree": 4, "disagree": 0}, "on_each_pair's_order": {"agree": 5, "disagree": 0, "too_close_to_tell": 1}, "mean_difference": 0.015, "mean_absolute_difference_as_percent_of_the_mean_size": 4.6, "mean_absolute_difference_in_changes_between_members_as_percent_of_their_mean_size": 57.1}, "RPBE against r²SCAN+rVV10": {"on_each_member's_sign": {"agree": 4, "disagree": 0}, "on_each_pair's_order": {"agree": 3, "disagree": 3}, "mean_difference": 0.41, "mean_absolute_difference_as_percent_of_the_mean_size": 25.3, "mean_absolute_difference_in_changes_between_members_as_percent_of_their_mean_size": 91.7}}}, {"quantity": "the saddle's energy from the gas, in eV", "methods_and_checks": ["Plane-wave PAW DFT on slabs in the DFT code, with no zero-point terms. A learned potential proposed the structures, r²SCAN+rVV10 converged them, and any other method is a single point on those. This sort of step hasn't been checked against measurements. Where 17 of our saddles' energies from the gas were set against experiments, mostly for small molecules on silicon and metals, r²SCAN+rVV10 was off by 0.38 eV on average (70% of their mean size), and too low in 16. On the same structures the error was 0.30 eV (55%) in rev-vdW-DF2, 0.28 eV (51%) in RPBE. RPBE has no dispersion term, so can put a state that dispersion binds, as it does a large adsorbed molecule, far too high. The methods' agreement is therefore also counted without it."], "members": [{"member": "hydroxylated monoclinic HfO₂(-111), with 2.3 terminal OH and 2.3 bridging OH per nm²", "r²SCAN+rVV10": 0.44, "HSE06-D3(BJ)": 0.47, "rev-vdW-DF2": 0.67, "RPBE": 2.03, "ωB97M-V": 0.59}, {"member": "hydroxylated α-Al₂O₃(0001), with 15.3 bridging OH per nm²", "r²SCAN+rVV10": 1.25, "HSE06-D3(BJ)": 1.09, "rev-vdW-DF2": 1.29, "RPBE": 2.27, "ωB97M-V": 1.08}, {"member": "α-cristobalite SiO₂(101) with 4.9 single silanols per nm²", "r²SCAN+rVV10": 1.12, "HSE06-D3(BJ)": 1.06, "rev-vdW-DF2": 1.15, "RPBE": 1.87, "ωB97M-V": 1.1}, {"member": "β-Si₃N₄(0001) with 6.0 NH₂ and 6.0 NH per nm²", "r²SCAN+rVV10": 1.14, "HSE06-D3(BJ)": 1.12, "rev-vdW-DF2": 1.16, "RPBE": 1.96, "ωB97M-V": 1.19}], "agreement": {"margin": 0.03, "all methods but RPBE": {"on_each_member's_sign": {"agree": 4, "disagree": 0}, "on_each_pair's_order": {"agree": 3, "disagree": 1, "too_close_to_tell": 2}}, "all methods": {"on_each_member's_sign": {"agree": 4, "disagree": 0}, "on_each_pair's_order": {"agree": 1, "disagree": 3, "too_close_to_tell": 2}}, "HSE06-D3(BJ) against r²SCAN+rVV10": {"on_each_member's_sign": {"agree": 4, "disagree": 0}, "on_each_pair's_order": {"agree": 3, "disagree": 0, "too_close_to_tell": 3}, "mean_difference": -0.0525, "mean_absolute_difference_as_percent_of_the_mean_size": 6.8, "mean_absolute_difference_in_changes_between_members_as_percent_of_their_mean_size": 24.9}, "rev-vdW-DF2 against r²SCAN+rVV10": {"on_each_member's_sign": {"agree": 4, "disagree": 0}, "on_each_pair's_order": {"agree": 5, "disagree": 0, "too_close_to_tell": 1}, "mean_difference": 0.08, "mean_absolute_difference_as_percent_of_the_mean_size": 8.1, "mean_absolute_difference_in_changes_between_members_as_percent_of_their_mean_size": 26.1}, "ωB97M-V against r²SCAN+rVV10": {"on_each_member's_sign": {"agree": 4, "disagree": 0}, "on_each_pair's_order": {"agree": 3, "disagree": 1, "too_close_to_tell": 2}, "mean_difference": 0.0025, "mean_absolute_difference_as_percent_of_the_mean_size": 9.9, "mean_absolute_difference_in_changes_between_members_as_percent_of_their_mean_size": 42.0}, "RPBE against r²SCAN+rVV10": {"on_each_member's_sign": {"agree": 4, "disagree": 0}, "on_each_pair's_order": {"agree": 3, "disagree": 2, "too_close_to_tell": 1}, "mean_difference": 1.04, "mean_absolute_difference_as_percent_of_the_mean_size": 105.8, "mean_absolute_difference_in_changes_between_members_as_percent_of_their_mean_size": 111.0}}}, {"quantity": "the adsorption energy, in eV", "methods_and_checks": ["Plane-wave PAW DFT on slabs in the DFT code, with no zero-point terms. A learned potential proposed the structures, r²SCAN+rVV10 converged them, and any other method is a single point on those. This sort of step hasn't been checked against measurements. Where 17 of our saddles' energies from the gas were set against experiments, mostly for small molecules on silicon and metals, r²SCAN+rVV10 was off by 0.38 eV on average (70% of their mean size), and too low in 16. On the same structures the error was 0.30 eV (55%) in rev-vdW-DF2, 0.28 eV (51%) in RPBE. RPBE has no dispersion term, so can put a state that dispersion binds, as it does a large adsorbed molecule, far too high. The methods' agreement is therefore also counted without it."], "members": [{"member": "hydroxylated monoclinic HfO₂(-111), with 2.3 terminal OH and 2.3 bridging OH per nm²", "r²SCAN+rVV10": -0.93, "HSE06-D3(BJ)": -0.93, "rev-vdW-DF2": -0.63, "RPBE": 0.53, "ωB97M-V": -0.95}, {"member": "hydroxylated α-Al₂O₃(0001), with 15.3 bridging OH per nm²", "r²SCAN+rVV10": -0.58, "HSE06-D3(BJ)": -0.69, "rev-vdW-DF2": -0.47, "RPBE": 0.35, "ωB97M-V": -0.64}, {"member": "α-cristobalite SiO₂(101) with 4.9 single silanols per nm²", "r²SCAN+rVV10": -0.54, "HSE06-D3(BJ)": -0.58, "rev-vdW-DF2": -0.42, "RPBE": 0.29, "ωB97M-V": -0.55}, {"member": "β-Si₃N₄(0001) with 6.0 NH₂ and 6.0 NH per nm²", "r²SCAN+rVV10": -0.44, "HSE06-D3(BJ)": -0.49, "rev-vdW-DF2": -0.35, "RPBE": 0.24, "ωB97M-V": -0.46}], "agreement": {"margin": 0.03, "all methods but RPBE": {"on_each_member's_sign": {"agree": 4, "disagree": 0}, "on_each_pair's_order": {"agree": 6, "disagree": 0}}, "all methods": {"on_each_member's_sign": {"agree": 0, "disagree": 4}, "on_each_pair's_order": {"agree": 0, "disagree": 6}}, "HSE06-D3(BJ) against r²SCAN+rVV10": {"on_each_member's_sign": {"agree": 4, "disagree": 0}, "on_each_pair's_order": {"agree": 6, "disagree": 0}, "mean_difference": -0.05, "mean_absolute_difference_as_percent_of_the_mean_size": 8.0, "mean_absolute_difference_in_changes_between_members_as_percent_of_their_mean_size": 22.5}, "rev-vdW-DF2 against r²SCAN+rVV10": {"on_each_member's_sign": {"agree": 4, "disagree": 0}, "on_each_pair's_order": {"agree": 6, "disagree": 0}, "mean_difference": 0.155, "mean_absolute_difference_as_percent_of_the_mean_size": 24.9, "mean_absolute_difference_in_changes_between_members_as_percent_of_their_mean_size": 42.4}, "ωB97M-V against r²SCAN+rVV10": {"on_each_member's_sign": {"agree": 4, "disagree": 0}, "on_each_pair's_order": {"agree": 6, "disagree": 0}, "mean_difference": -0.0275, "mean_absolute_difference_as_percent_of_the_mean_size": 4.4, "mean_absolute_difference_in_changes_between_members_as_percent_of_their_mean_size": 9.9}, "RPBE against r²SCAN+rVV10": {"on_each_member's_sign": {"agree": 0, "disagree": 4}, "on_each_pair's_order": {"agree": 0, "disagree": 6}, "mean_difference": 0.975, "mean_absolute_difference_as_percent_of_the_mean_size": 156.6, "mean_absolute_difference_in_changes_between_members_as_percent_of_their_mean_size": 161.6}}}, {"quantity": "the reaction energy, in eV", "methods_and_checks": ["Plane-wave PAW DFT on slabs in the DFT code, with no zero-point terms. A learned potential proposed the structures, r²SCAN+rVV10 converged them, and any other method is a single point on those. This sort of step hasn't been checked against measurements. Where 17 of our saddles' energies from the gas were set against experiments, mostly for small molecules on silicon and metals, r²SCAN+rVV10 was off by 0.38 eV on average (70% of their mean size), and too low in 16. On the same structures the error was 0.30 eV (55%) in rev-vdW-DF2, 0.28 eV (51%) in RPBE. RPBE has no dispersion term, so can put a state that dispersion binds, as it does a large adsorbed molecule, far too high. The methods' agreement is therefore also counted without it."], "members": [{"member": "hydroxylated monoclinic HfO₂(-111), with 2.3 terminal OH and 2.3 bridging OH per nm²", "r²SCAN+rVV10": 0.22, "HSE06-D3(BJ)": 0.17, "rev-vdW-DF2": 0.53, "RPBE": 1.54, "ωB97M-V": -0.04}, {"member": "hydroxylated α-Al₂O₃(0001), with 15.3 bridging OH per nm²", "r²SCAN+rVV10": 0.68, "HSE06-D3(BJ)": 0.53, "rev-vdW-DF2": 0.76, "RPBE": 1.63, "ωB97M-V": 0.48}, {"member": "α-cristobalite SiO₂(101) with 4.9 single silanols per nm²", "r²SCAN+rVV10": 1.0, "HSE06-D3(BJ)": 0.85, "rev-vdW-DF2": 1.05, "RPBE": 1.62, "ωB97M-V": 0.72}, {"member": "β-Si₃N₄(0001) with 6.0 NH₂ and 6.0 NH per nm²", "r²SCAN+rVV10": 0.38, "HSE06-D3(BJ)": 0.26, "rev-vdW-DF2": 0.48, "RPBE": 1.19, "ωB97M-V": 0.18}], "agreement": {"margin": 0.03, "all methods but RPBE": {"on_each_member's_sign": {"agree": 3, "disagree": 1}, "on_each_pair's_order": {"agree": 5, "disagree": 1}}, "all methods": {"on_each_member's_sign": {"agree": 3, "disagree": 1}, "on_each_pair's_order": {"agree": 4, "disagree": 1, "too_close_to_tell": 1}}, "HSE06-D3(BJ) against r²SCAN+rVV10": {"on_each_member's_sign": {"agree": 4, "disagree": 0}, "on_each_pair's_order": {"agree": 6, "disagree": 0}, "mean_difference": -0.118, "mean_absolute_difference_as_percent_of_the_mean_size": 20.6, "mean_absolute_difference_in_changes_between_members_as_percent_of_their_mean_size": 12.5}, "rev-vdW-DF2 against r²SCAN+rVV10": {"on_each_member's_sign": {"agree": 4, "disagree": 0}, "on_each_pair's_order": {"agree": 5, "disagree": 1}, "mean_difference": 0.135, "mean_absolute_difference_as_percent_of_the_mean_size": 23.7, "mean_absolute_difference_in_changes_between_members_as_percent_of_their_mean_size": 30.3}, "ωB97M-V against r²SCAN+rVV10": {"on_each_member's_sign": {"agree": 3, "disagree": 1}, "on_each_pair's_order": {"agree": 6, "disagree": 0}, "mean_difference": -0.235, "mean_absolute_difference_as_percent_of_the_mean_size": 41.2, "mean_absolute_difference_in_changes_between_members_as_percent_of_their_mean_size": 11.4}, "RPBE against r²SCAN+rVV10": {"on_each_member's_sign": {"agree": 4, "disagree": 0}, "on_each_pair's_order": {"agree": 4, "disagree": 1, "too_close_to_tell": 1}, "mean_difference": 0.925, "mean_absolute_difference_as_percent_of_the_mean_size": 162.3, "mean_absolute_difference_in_changes_between_members_as_percent_of_their_mean_size": 84.8}}}]}